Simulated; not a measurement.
{"material": "Ag(111) on LaPO₄(001) (monazite structure)", "family": "metal films on oxides and halides", "design": {"metal": "Ag(111)", "substrate": "LaPO4(001)"}, "interface": "Ag(111) on LaPO₄(001) (monazite structure)", "metal_structure": "fcc", "model": "A clean film on a clean face, at 0 K. It is strained to a common cell with at least six of its atoms to a layer, and never to a smaller one or a multiple of that, even where the two lattices match, so it usually meets the face at many different sites. The work of adhesion is the work to part them, or twice the metal's surface energy if that is less. The contact angle follows from it by the Young–Dupré equation.", "method": "r²SCAN+rVV10 with PAW at 450 eV, in the DFT code. The learned potential PET-MAD searched for the face's reconstruction and the film's placing, and DFT relaxed the lowest that it found, with the ceramic's lower half held and the film's outer layers rigid. There is no dipole correction. Each material's crystal and surface energy, and an insulator's band edges, were calculated once beforehand, and aren't among this design's timed runs.", "check_against_measurements": {"summary": "The work of adhesion was compared with published wetting, mostly read at second hand (Harding 1970, Ogino 1973, Li 1992, Gladkikh 2015, and others). Nearly all is of liquid drops, whose works were divided by 0.78, the median ratio of the liquids' measured tensions to the calculated surface energies. On 46 pairs, changes were 0.73 J/m² off, against 0.84 for predicting none, but changes of substrate alone were no better than predicting none, and Fe, Co and Ni on silica came out about 1 J/m² too low. So the least change is supported only for a change of metal. A single contact angle, fitted to all pairs, does better, at 0.60. Pairs that reacted in the laboratory were left out, though some are allowed here, such as Ti on MgO. The angle was not scored, and the height and the barrier are unchecked. Three pairs that were found later, on Y₂O₃ and BaTiO₃, were missed by 0.4 to 0.6 J/m², and leave those figures nearly as they are. Only 16 of the listed crystals were compared, so the rest are unchecked, as are films of Sb, Bi and compounds.", "properties": {"work of adhesion": {"bar": "missed, with an error in a change of 0.73 J/m² where at most 0.45 was allowed, and 73% of signs right where 80% were needed", "least_change_taken_as_resolved": "0.8 J/m²"}}, "failed": {"a work of adhesion's change between two substrates": "an error in a change of 0.68 J/m², against a bar of 0.45 and 0.60 for predicting no change"}}, "work_of_adhesion_J_per_m2": 0.58, "work_to_part_J_per_m2": 0.58, "work_to_part_before_sides_relax_J_per_m2": 0.63, "work_to_part_by_PET_MAD_J_per_m2": 0.29, "given_back_as_sides_relax_J_per_m2": {"film": 0.01, "ceramic": 0.04}, "contact_angle_degrees": 122, "metal_surface_energy_J_per_m2": 1.24, "ceramic_surface_energy_mean_of_both_faces_J_per_m2": 0.88, "first_layer_above_highest_ceramic_atom_angstrom": 2.15, "first_layer_to_nearest_ceramic_atom": {"Ag–O": {"least_angstrom": 2.31, "mean_angstrom": 3.09, "film_atoms": 20, "film_atoms_near_the_least": 3, "near_means_within_angstrom": 0.35}, "Ag–P": {"least_angstrom": 3.37, "mean_angstrom": 4.0, "film_atoms": 20, "film_atoms_near_the_least": 4, "near_means_within_angstrom": 0.35}, "Ag–La": {"least_angstrom": 3.52, "mean_angstrom": 4.07, "film_atoms": 20, "film_atoms_near_the_least": 5, "near_means_within_angstrom": 0.35}}, "in_the_top_angstrom_of_a_cell_of_the_bare_face": "3 O and 1 P", "area_angstrom2": 137.6, "film_principal_strains": [0.0249, -0.0663], "angle_as_laid_between_film_shortest_in_plane_bond_and_face_shortest_repeat_degrees": 15.2, "k_mesh": [3, 2, 1], "electron_barrier_with_HSE06_edges_eV": 3.24, "ceramic_HSE06_gap_on_its_mesh_eV": 7.56, "barrier_range_over_the_middle_atoms_eV": 0.26, "barrier_definition": "The bulk's HSE06 conduction edge, lined up on the electrostatic potential at the slab's middle atoms, less the slab's r²SCAN+rVV10 Fermi level. The range is the span of those atoms' line-ups. That span is between single sites of a thin, relaxed slab, and isn't the mean's error. In 173 test designs the innermost atoms alone moved the mean by at most about 0.25 eV.", "bulk_HSE06_and_r2SCAN_edges_seconds_on_16_CPUs": 391, "crystals": ["LaPO₄ is indexed in P21/c, with a = 6.492 Å, b = 7.067 Å, c = 8.277 Å, β = 126.6°, as DFT relaxed it. It started from the Crystallography Open Database's entry 9001647, which PET-MAD relaxed first."], "structure_relaxed_by_PET_MAD": {"cell_angstrom": [[6.492, 7.067, 0.0], [-12.985, 7.067, 0.0], [0.0, 0.0, 33.228]], "elements": ["O", "O", "O", "O", "O", "O", "O", "O", "O", "P", "P", "P", "La", "La", "La", "O", "O", "O", "O", "O", "O", "La", "La", "La", "P", "P", "P", "O", "O", "O", "O", "O", "O", "O", "O", "O", "O", "O", "O", "O", "O", "O", "O", "O", "O", "P", "P", "P", "La", "La", "La", "O", "O", "O", "O", "O", "O", "La", "La", "La", "P", "P", "P", "O", "O", "O", "O", "O", "O", "O", "O", "O", "O", "O", "O", "O", "O", "O", "O", "O", "O", "P", "P", "P", "La", "La", "La", "O", "O", "O", "O", "O", "O", "La", "La", "La", "P", "P", "P", "O", "O", "O", "O", "O", "O", "O", "O", "O", "O", "O", "O", "O", "O", "O", "O", "O", "O", "P", "P", "P", "La", "La", "La", "O", "O", "O", "O", "O", "O", "La", "La", "La", "P", "P", "P", "O", "O", "O", "O", "O", "O", "O", "O", "O", "Ag", "Ag", "Ag", "Ag", "Ag", "Ag", "Ag", "Ag", "Ag", "Ag", "Ag", "Ag", "Ag", "Ag", "Ag", "Ag", "Ag", "Ag", "Ag", "Ag", "Ag", "Ag", "Ag", "Ag", "Ag", "Ag", "Ag", "Ag", "Ag", "Ag", "Ag", "Ag", "Ag", "Ag", "Ag", "Ag", "Ag", "Ag", "Ag", "Ag", "Ag", "Ag", "Ag", "Ag", "Ag", "Ag", "Ag", "Ag", "Ag", "Ag", "Ag", "Ag", "Ag", "Ag", "Ag", "Ag", "Ag", "Ag", "Ag", "Ag", "Ag", "Ag", "Ag", "Ag", "Ag", "Ag", "Ag", "Ag", "Ag", "Ag", "Ag", "Ag", "Ag", "Ag", "Ag", "Ag", "Ag", "Ag", "Ag", "Ag"], "positions_angstrom": [[-2.747, 11.636, 5.5], [3.746, 4.569, 5.5], [-2.747, 4.569, 5.5], [-4.834, 13.046, 6.173], [1.658, 5.979, 6.173], [-4.834, 5.979, 6.173], [-2.872, 8.528, 6.116], [-9.364, 8.528, 6.116], [3.62, 8.528, 6.116], [-3.884, 11.866, 6.497], [2.609, 4.799, 6.497], [-3.884, 4.799, 6.497], [-7.214, 4.774, 6.806], [-7.214, 11.84, 6.806], [-0.722, 4.774, 6.806], [-0.865, 7.161, 6.893], [-7.358, 7.161, 6.893], [5.627, 7.161, 6.893], [-4.889, 10.677, 6.661], [1.604, 3.61, 6.661], [-4.889, 3.61, 6.661], [-5.006, 8.244, 7.192], [-11.499, 8.244, 7.192], [1.486, 8.244, 7.192], [-1.877, 8.285, 7.222], [-8.37, 8.285, 7.222], [-1.877, 1.218, 7.222], [-3.092, 12.118, 7.824], [3.401, 5.051, 7.824], [-3.092, 5.051, 7.824], [-0.953, 9.498, 7.559], [-7.445, 9.498, 7.559], [-0.953, 2.432, 7.559], [-2.699, 7.98, 8.509], [-9.191, 7.98, 8.509], [3.793, 7.98, 8.509], [-5.349, 13.504, 8.881], [1.144, 6.437, 8.881], [-5.349, 6.437, 8.881], [-7.199, 4.799, 9.354], [-7.199, 11.866, 9.354], [-0.707, 4.799, 9.354], [-5.318, 9.185, 9.42], [1.174, 2.118, 9.42], [1.174, 9.185, 9.42], [-6.325, 13.013, 9.961], [0.167, 5.946, 9.961], [-6.325, 5.946, 9.961], [-9.619, 5.952, 10.063], [3.365, 5.952, 10.063], [-3.127, 5.952, 10.063], [-3.387, 10.559, 10.309], [3.105, 3.492, 10.309], [-3.387, 3.492, 10.309], [-7.325, 7.02, 10.408], [5.66, 7.02, 10.408], [-0.832, 7.02, 10.408], [-1.141, 9.469, 10.437], [-7.633, 9.469, 10.437], [-1.141, 2.402, 10.437], [-4.416, 9.465, 10.63], [2.076, 2.398, 10.63], [2.076, 9.465, 10.63], [-5.423, 12.534, 11.097], [1.07, 5.467, 11.097], [-5.423, 5.467, 11.097], [-3.589, 8.242, 11.101], [-10.082, 8.242, 11.101], [2.903, 8.242, 11.101], [-5.395, 9.829, 11.758], [1.098, 2.762, 11.758], [1.098, 9.829, 11.758], [-7.843, 4.307, 12.107], [-7.85, 11.378, 12.099], [-1.355, 4.31, 12.103], [-9.679, 5.872, 12.76], [3.301, 5.876, 12.766], [-3.19, 5.873, 12.765], [-1.347, 8.634, 12.769], [-7.838, 8.635, 12.776], [-1.35, 1.571, 12.768], [-2.33, 11.736, 13.238], [4.158, 4.669, 13.233], [-2.332, 4.668, 13.236], [-5.603, 11.731, 13.403], [0.887, 4.664, 13.401], [-5.605, 4.665, 13.402], [-5.932, 7.122, 13.512], [-12.425, 7.123, 13.496], [0.565, 7.123, 13.5], [-3.345, 10.631, 13.579], [3.143, 3.565, 13.574], [-3.348, 3.563, 13.576], [-3.646, 8.17, 13.771], [-10.137, 8.168, 13.77], [2.846, 8.173, 13.775], [-0.441, 8.206, 13.919], [-6.934, 8.21, 13.93], [-0.443, 1.141, 13.916], [-7.918, 4.992, 14.436], [-7.92, 12.051, 14.43], [-1.427, 4.984, 14.434], [-6.07, 9.376, 14.5], [0.416, 2.308, 14.493], [0.417, 9.374, 14.496], [-1.409, 7.739, 15.018], [-7.902, 7.754, 15.034], [5.08, 7.744, 15.017], [-10.526, 6.146, 15.396], [2.466, 6.151, 15.415], [-4.029, 6.137, 15.41], [-5.806, 11.725, 16.354], [0.694, 4.659, 16.369], [-5.798, 4.662, 16.395], [-3.766, 9.044, 16.033], [-10.255, 9.042, 16.028], [-3.779, 1.996, 16.044], [-4.874, 12.936, 16.67], [1.62, 5.872, 16.686], [-4.878, 5.886, 16.685], [-8.197, 5.907, 16.721], [4.79, 5.906, 16.7], [-1.704, 5.907, 16.71], [-1.917, 10.527, 17.014], [-8.406, 10.524, 17.026], [-1.936, 3.474, 17.043], [-12.367, 7.01, 16.974], [0.617, 7.01, 16.986], [-5.887, 7.026, 16.956], [-6.127, 9.394, 17.085], [0.35, 2.318, 17.076], [0.359, 9.385, 17.082], [-2.897, 9.353, 17.273], [-9.408, 9.366, 17.278], [-2.914, 2.295, 17.29], [-3.89, 12.706, 17.797], [2.609, 5.654, 17.814], [-3.898, 5.703, 17.829], [-1.954, 8.19, 17.652], [-8.492, 8.193, 17.698], [-1.971, 1.127, 17.653], [-3.969, 9.651, 18.332], [-10.501, 9.704, 18.3], [-3.98, 2.576, 18.362], [0.321, 5.003, 20.481], [-0.318, 2.182, 20.568], [-1.612, 7.113, 20.501], [-2.244, 4.316, 20.564], [3.582, 8.529, 20.566], [2.917, 5.727, 20.442], [-4.221, 6.417, 20.459], [-4.861, 3.619, 20.534], [0.962, 7.829, 20.565], [-6.171, 8.542, 20.582], [-6.82, 5.709, 20.448], [-0.947, 9.966, 20.543], [-8.088, 10.677, 20.521], [-8.744, 7.819, 20.504], [-2.916, 12.09, 20.515], [-3.559, 9.251, 20.614], [-10.699, 9.962, 20.601], [-11.366, 7.126, 20.543], [-5.525, 11.38, 20.525], [-7.456, 13.472, 20.505], [1.382, 6.281, 22.94], [0.732, 3.468, 22.966], [-0.577, 8.41, 22.972], [-1.216, 5.588, 22.972], [-1.872, 2.755, 22.977], [3.97, 6.994, 22.93], [-3.17, 7.697, 22.928], [-3.818, 4.883, 22.936], [2.025, 9.121, 22.956], [-5.116, 9.826, 22.98], [-5.759, 6.984, 22.947], [-6.411, 4.177, 22.957], [-7.063, 11.945, 22.979], [-7.721, 9.121, 22.964], [-8.358, 6.294, 22.942], [-2.519, 10.534, 22.958], [-9.661, 11.25, 22.926], [-10.306, 8.406, 22.947], [-4.462, 12.644, 22.954], [-12.906, 7.695, 22.975], [2.427, 7.562, 25.375], [1.778, 4.736, 25.375], [0.479, 9.682, 25.375], [-0.17, 6.856, 25.375], [-0.82, 4.029, 25.375], [-1.469, 1.202, 25.375], [-2.118, 8.976, 25.375], [-2.767, 6.149, 25.375], [-3.416, 3.322, 25.375], [-4.066, 11.096, 25.375], [-4.715, 8.269, 25.375], [-5.364, 5.442, 25.375], [-6.013, 13.216, 25.375], [-6.662, 10.389, 25.375], [-7.312, 7.562, 25.375], [-7.961, 4.736, 25.375], [-8.61, 12.509, 25.375], [-9.259, 9.682, 25.375], [-9.909, 6.856, 25.375], [-11.856, 8.976, 25.375], [0.263, 5.207, 27.728], [-0.387, 2.38, 27.728], [-1.685, 7.327, 27.728], [-2.334, 4.5, 27.728], [3.509, 8.74, 27.728], [2.86, 5.913, 27.728], [-4.282, 6.62, 27.728], [-4.931, 3.793, 27.728], [0.912, 8.033, 27.728], [-6.23, 8.74, 27.728], [-6.879, 5.913, 27.728], [-1.036, 10.153, 27.728], [-8.177, 10.86, 27.728], [-8.827, 8.033, 27.728], [-2.984, 12.274, 27.728], [-3.633, 9.447, 27.728], [-10.774, 10.153, 27.728], [-11.424, 7.327, 27.728], [-5.58, 11.567, 27.728], [-7.528, 13.687, 27.728]]}, "structure_relaxed_by_DFT": {"cell_angstrom": [[6.492, 7.067, 0.0], [-12.985, 7.067, 0.0], [0.0, 0.0, 33.228]], "elements": ["O", "O", "O", "O", "O", "O", "O", "O", "O", "P", "P", "P", "La", "La", "La", "O", "O", "O", "O", "O", "O", "La", "La", "La", "P", "P", "P", "O", "O", "O", "O", "O", "O", "O", "O", "O", "O", "O", "O", "O", "O", "O", "O", "O", "O", "P", "P", "P", "La", "La", "La", "O", "O", "O", "O", "O", "O", "La", "La", "La", "P", "P", "P", "O", "O", "O", "O", "O", "O", "O", "O", "O", "O", "O", "O", "O", "O", "O", "O", "O", "O", "P", "P", "P", "La", "La", "La", "O", "O", "O", "O", "O", "O", "La", "La", "La", "P", "P", "P", "O", "O", "O", "O", "O", "O", "O", "O", "O", "O", "O", "O", "O", "O", "O", "O", "O", "O", "P", "P", "P", "La", "La", "La", "O", "O", "O", "O", "O", "O", "La", "La", "La", "P", "P", "P", "O", "O", "O", "O", "O", "O", "O", "O", "O", "Ag", "Ag", "Ag", "Ag", "Ag", "Ag", "Ag", "Ag", "Ag", "Ag", "Ag", "Ag", "Ag", "Ag", "Ag", "Ag", "Ag", "Ag", "Ag", "Ag", "Ag", "Ag", "Ag", "Ag", "Ag", "Ag", "Ag", "Ag", "Ag", "Ag", "Ag", "Ag", "Ag", "Ag", "Ag", "Ag", "Ag", "Ag", "Ag", "Ag", "Ag", "Ag", "Ag", "Ag", "Ag", "Ag", "Ag", "Ag", "Ag", "Ag", "Ag", "Ag", "Ag", "Ag", "Ag", "Ag", "Ag", "Ag", "Ag", "Ag", "Ag", "Ag", "Ag", "Ag", "Ag", "Ag", "Ag", "Ag", "Ag", "Ag", "Ag", "Ag", "Ag", "Ag", "Ag", "Ag", "Ag", "Ag", "Ag", "Ag"], "positions_angstrom": [[-2.747, 11.636, 5.5], [3.746, 4.569, 5.5], [-2.747, 4.569, 5.5], [-4.834, 13.046, 6.173], [1.658, 5.979, 6.173], [-4.834, 5.979, 6.173], [-2.872, 8.528, 6.116], [-9.364, 8.528, 6.116], [3.62, 8.528, 6.116], [-3.884, 11.866, 6.497], [2.609, 4.799, 6.497], [-3.884, 4.799, 6.497], [-7.214, 4.774, 6.806], [-7.214, 11.84, 6.806], [-0.722, 4.774, 6.806], [-0.865, 7.161, 6.893], [-7.358, 7.161, 6.893], [5.627, 7.161, 6.893], [-4.889, 10.677, 6.661], [1.604, 3.61, 6.661], [-4.889, 3.61, 6.661], [-5.006, 8.244, 7.192], [-11.499, 8.244, 7.192], [1.486, 8.244, 7.192], [-1.877, 8.285, 7.222], [-8.37, 8.285, 7.222], [-1.877, 1.218, 7.222], [-3.092, 12.118, 7.824], [3.401, 5.051, 7.824], [-3.092, 5.051, 7.824], [-0.953, 9.498, 7.559], [-7.445, 9.498, 7.559], [-0.953, 2.432, 7.559], [-2.699, 7.98, 8.509], [-9.191, 7.98, 8.509], [3.793, 7.98, 8.509], [-5.349, 13.504, 8.881], [1.144, 6.437, 8.881], [-5.349, 6.437, 8.881], [-7.199, 4.799, 9.354], [-7.199, 11.866, 9.354], [-0.707, 4.799, 9.354], [-5.318, 9.185, 9.42], [1.174, 2.118, 9.42], [1.174, 9.185, 9.42], [-6.325, 13.013, 9.961], [0.167, 5.946, 9.961], [-6.325, 5.946, 9.961], [-9.619, 5.952, 10.063], [3.365, 5.952, 10.063], [-3.127, 5.952, 10.063], [-3.387, 10.559, 10.309], [3.105, 3.492, 10.309], [-3.387, 3.492, 10.309], [-7.325, 7.02, 10.408], [5.66, 7.02, 10.408], [-0.832, 7.02, 10.408], [-1.141, 9.469, 10.437], [-7.633, 9.469, 10.437], [-1.141, 2.402, 10.437], [-4.416, 9.465, 10.63], [2.076, 2.398, 10.63], [2.076, 9.465, 10.63], [-5.423, 12.534, 11.097], [1.07, 5.467, 11.097], [-5.423, 5.467, 11.097], [-3.589, 8.242, 11.101], [-10.082, 8.242, 11.101], [2.903, 8.242, 11.101], [-5.395, 9.829, 11.758], [1.098, 2.762, 11.758], [1.098, 9.829, 11.758], [-7.843, 4.313, 12.077], [-7.846, 11.384, 12.078], [-1.351, 4.315, 12.078], [-9.672, 5.882, 12.737], [3.31, 5.886, 12.742], [-3.18, 5.884, 12.741], [-1.348, 8.647, 12.739], [-7.84, 8.647, 12.741], [-1.352, 1.579, 12.737], [-2.33, 11.739, 13.211], [4.16, 4.675, 13.212], [-2.33, 4.673, 13.213], [-5.615, 11.73, 13.405], [0.878, 4.666, 13.403], [-5.614, 4.664, 13.404], [-5.936, 7.122, 13.478], [-12.43, 7.122, 13.471], [0.559, 7.123, 13.475], [-3.349, 10.637, 13.543], [3.141, 3.573, 13.542], [-3.35, 3.571, 13.541], [-3.647, 8.175, 13.765], [-10.139, 8.174, 13.76], [2.844, 8.179, 13.771], [-0.448, 8.206, 13.894], [-6.941, 8.206, 13.897], [-0.45, 1.139, 13.889], [-7.918, 4.982, 14.413], [-7.92, 12.049, 14.415], [-1.427, 4.978, 14.416], [-6.081, 9.37, 14.48], [0.41, 2.304, 14.471], [0.412, 9.369, 14.479], [-1.429, 7.728, 14.977], [-7.923, 7.733, 14.982], [5.064, 7.734, 14.979], [-10.53, 6.14, 15.362], [2.464, 6.155, 15.377], [-4.034, 6.139, 15.37], [-5.804, 11.725, 16.337], [0.694, 4.666, 16.338], [-5.8, 4.663, 16.354], [-3.756, 9.057, 16.008], [-10.244, 9.056, 15.994], [-3.765, 2.014, 16.016], [-4.873, 12.94, 16.643], [1.622, 5.882, 16.653], [-4.878, 5.887, 16.648], [-8.212, 5.905, 16.674], [4.781, 5.906, 16.676], [-1.716, 5.91, 16.676], [-1.895, 10.53, 16.991], [-8.392, 10.526, 17.003], [-1.91, 3.479, 17.018], [-12.369, 7.014, 16.937], [0.616, 7.019, 16.95], [-5.89, 7.025, 16.923], [-6.102, 9.396, 17.1], [0.378, 2.327, 17.074], [0.39, 9.397, 17.099], [-2.884, 9.363, 17.248], [-9.394, 9.367, 17.246], [-2.895, 2.305, 17.261], [-3.883, 12.72, 17.77], [2.614, 5.659, 17.78], [-3.893, 5.694, 17.787], [-1.955, 8.192, 17.637], [-8.484, 8.189, 17.662], [-1.962, 1.131, 17.63], [-3.956, 9.675, 18.305], [-10.489, 9.693, 18.273], [-3.959, 2.587, 18.336], [0.339, 5.019, 20.436], [-0.294, 2.198, 20.529], [-1.586, 7.133, 20.466], [-2.221, 4.319, 20.489], [3.61, 8.53, 20.519], [2.942, 5.734, 20.424], [-4.196, 6.426, 20.421], [-4.842, 3.626, 20.497], [0.985, 7.844, 20.522], [-6.147, 8.55, 20.543], [-6.79, 5.71, 20.432], [-0.928, 9.981, 20.484], [-8.058, 10.684, 20.466], [-8.718, 7.826, 20.458], [-2.891, 12.099, 20.475], [-3.54, 9.26, 20.566], [-10.675, 9.978, 20.558], [-11.343, 7.14, 20.49], [-5.504, 11.396, 20.477], [-7.431, 13.485, 20.47], [1.39, 6.278, 22.855], [0.739, 3.471, 22.884], [-0.571, 8.413, 22.881], [-1.209, 5.588, 22.886], [-1.867, 2.756, 22.888], [3.981, 6.987, 22.857], [-3.161, 7.691, 22.852], [-3.803, 4.874, 22.845], [2.034, 9.115, 22.876], [-5.11, 9.829, 22.892], [-5.75, 6.982, 22.866], [-6.401, 4.174, 22.882], [-7.053, 11.945, 22.895], [-7.716, 9.118, 22.879], [-8.349, 6.29, 22.864], [-2.51, 10.531, 22.876], [-9.648, 11.241, 22.852], [-10.298, 8.398, 22.864], [-4.453, 12.641, 22.859], [-12.898, 7.697, 22.884], [2.411, 7.558, 25.25], [1.762, 4.732, 25.25], [0.464, 9.678, 25.25], [-0.186, 6.852, 25.25], [-0.835, 4.025, 25.25], [-1.484, 1.198, 25.25], [-2.133, 8.972, 25.25], [-2.783, 6.145, 25.25], [-3.432, 3.318, 25.25], [-4.081, 11.092, 25.25], [-4.73, 8.265, 25.25], [-5.38, 5.438, 25.25], [-6.029, 13.212, 25.25], [-6.678, 10.385, 25.25], [-7.327, 7.558, 25.25], [-7.976, 4.732, 25.25], [-8.626, 12.505, 25.25], [-9.275, 9.678, 25.25], [-9.924, 6.852, 25.25], [-11.872, 8.972, 25.25], [0.247, 5.203, 27.603], [-0.402, 2.376, 27.603], [-1.701, 7.323, 27.603], [-2.35, 4.496, 27.603], [3.493, 8.736, 27.603], [2.844, 5.909, 27.603], [-4.298, 6.616, 27.603], [-4.947, 3.789, 27.603], [0.896, 8.029, 27.603], [-6.245, 8.736, 27.603], [-6.894, 5.909, 27.603], [-1.051, 10.15, 27.603], [-8.193, 10.856, 27.603], [-8.842, 8.029, 27.603], [-2.999, 12.27, 27.603], [-3.648, 9.443, 27.603], [-10.79, 10.15, 27.603], [-11.439, 7.323, 27.603], [-5.596, 11.563, 27.603], [-7.544, 13.683, 27.603]]}, "run_times": ["search of a film's placings with PET-MAD (224 atoms): 182 s on 16 vCPUs (AMD EPYC).", "r²SCAN+rVV10 relaxation of a slab, 5 runs (80 to 224 atoms): 134 to 1,222 s each on 16 vCPUs (AMD EPYC).", "r²SCAN+rVV10 levels of a slab (224 atoms): 282 s on 16 vCPUs (AMD EPYC)."]}